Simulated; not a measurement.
{"formula": "Fe3Si", "space_group": "Fm-3m", "property": "sound speeds, the Debye temperature, and rough estimates of the thermal conductivity", "method": {"name": "Christoffel's equation for sound, starting from the crystal as relaxed in r²SCAN+D4", "program": "dft", "run_in": "r²SCAN+D4", "by_quantity": ["Debye temperature, longitudinal speed of sound, transverse speed of sound: r²SCAN+D4, from the elastic constants"], "in_general": "The elastic constants, from strained cells in the ground state's own method, give the speeds and the Debye temperature. Cahill's model gives the conductivity of a glass, and Slack's formula a rough one for the crystal, with no scattering calculated and the anharmonicity guessed from Poisson's ratio. In our test on 51 measured crystals, with r²SCAN's elastic constants, Slack's was typically off by a factor of 2.6, either way. The ground state's own program gives the stresses. Our own scripts fit the elastic constants to them, and apply the published formulas."}, "structure": {"cell": {"a": 5.604}, "sites": [["Fe", "4a", 0, 0, 0], ["Fe", "8c", 0.25, 0.25, 0.25], ["Si", "4b", 0.5, 0.5, 0.5]], "relaxed_in": "r²SCAN+D4", "starting_structure": "a measured one from the Crystallography Open Database"}, "values": {"longitudinal_sound_speed_of_a_polycrystal_in_km/s": 5.87, "shear_sound_speed_of_a_polycrystal_in_km/s": 2.76, "Debye_mean_of_the_sound_speeds_in_km/s": 2.8, "highest_sound_speed_in_any_direction_in_km/s": 7.0, "lowest_sound_speed_in_any_direction_in_km/s": 1.26, "acoustic_impedance_of_a_polycrystal_in_MRayl": 43.4, "Debye_temperature_from_the_elastic_constants_in_K": 375, "least_lattice_thermal_conductivity_at_300_K_by_Cahill's_model_in_W/(m_K)": 1.09, "lattice_thermal_conductivity_at_300_K_by_Slack's_formula_in_W/(m_K)": null}, "notes_on_the_results": {"notes": ["Sound, from the elastic constants by the DFT code's r²SCAN+D4: in a polycrystal 5.87 km/s lengthwise and 2.76 in shear, from a bulk modulus of 180 GPa, a shear modulus of 56.3 GPa and a density of 7.38 g/cm³. Its acoustic impedance is 43.4 MRayl.", "The three waves' speeds in km/s are 5.14, 4.30 and 4.30 along a. Over all directions they range from 1.26 to 7.00.", "Debye temperature: 375 K, from a mean speed of 2.80 km/s, which is over the single crystal's directions and weights the slowest waves most.", "Cahill's model gives 1.09 W/(m K) at 300 K for the conductivity that its lattice would have as a glass, which is roughly the least that it could have.", "In r²SCAN+D4 it is a metal, whose electrons carry and scatter heat, so Slack's estimate is left out.", "A scan of these strained cells with the program dftd4 found no sharp step in D4."]}, "run_times": {"this_calculation": ["r²SCAN+D4 relaxation in a fixed cell for the elastic constants, 3 runs (4 atoms, 19×19×19 k-mesh, spin-polarised): from 19 s (1 step) to 1.7 min (3 steps) on 16 vCPUs, summing to 3.1 min.", "dftd4, D4 dispersion coefficients under strain (4 atoms): 1 s on 4 vCPUs (AMD EPYC).", "Together these used 50 vCPU-minutes."]}}